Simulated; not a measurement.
{"subject": "Diffusion of one Al adatom at a B step (with a triangular microfacet) of Ir(111)", "series": ["Adatoms at a B step (with a triangular microfacet) of Ir(111), in which the adatom changes", "Al adatoms at a B step (with a triangular microfacet) of metals' close-packed faces, in which the substrate's metal changes"], "substrate": "The cell has Ir₉₆ and one adatom, in 10.84 × 12.72 Å at 90°, and is 24.9 Å high. It was cut from the fcc crystal (a = 3.834 Å in r²SCAN+rVV10), with close-packed rows along x, and its lowest 48 atoms are held. The slab is the vicinal (3 3 2) face, whose straight steps have no kinks and lie only five or six rows apart. The clean slab was relaxed in each semilocal method, also from one random shake, which found nothing lower by over 0.02 eV. No other reconstruction was tried, whatever the real face does.", "method": {"r²SCAN+rVV10": "Plane-wave PAW in the DFT code, with a cutoff of 570 eV (the middle of a smooth one), 3 × 3 k-points centred on Γ, Gaussian smearing of 0.15 eV extrapolated to zero, and a dipole correction. Sites and saddles were run without spin, unless a test of each found a lower magnetic state. Each site and saddle is converged to 0.03 eV/Å on DFT's own forces, and each saddle's DFT curvature along its path is negative or nearly zero, unless a doubt says otherwise. Forces had an SCF tolerance of 1e-6 eV an atom, which is looser than the default. Each energy had the default, and the program's search for lower electronic states.", "PBEsol": "Converged in the same way at its own lattice constant (-0.1%), with a cutoff of 420 eV. Its points began at r²SCAN+rVV10's, and it had no search of its own for other sites or paths.", "RPBE": "Converged in the same way at its own lattice constant (+1.4%), with a cutoff of 420 eV. Its points began at r²SCAN+rVV10's, and it had no search of its own for other sites or paths.", "search": "The learned potential PET-MAD-S v1.6.0 and then PET-OMAD-S v1.0.0, corrected to this case's 32 r²SCAN+rVV10 points, proposed the structures. From 19 unlike places it found 8 sites and traced 4 paths between sites, and 3 exchanges with one surface atom, of which DFT followed the lowest if it came within about 0.6 eV of the hops. Every energy here is DFT's, but which sites a saddle joins, and the stability of each point in other directions, rest on that corrected potential.", "left_out": "The energies have no zero-point or thermal part, and no spin–orbit coupling. The cell is neutral, and the surface has no defects but those named."}, "known_errors": ["Against 5 measured barriers along steps, r²SCAN+rVV10's median error is 35% (0.27 eV), and against 10 measured Ehrlich–Schwoebel barriers it is 0.15 eV (120% of their mean size), with 0.68 eV the worst. PBEsol's are 39% and 136%, and RPBE's 30% and 98%. Always guessing the median measured value would err by 18% and 0.05 eV (44%), so both miss our marks. It was noticed afterwards that one measured descent probably counts from a trap at the step's brink. Counted so, r²SCAN+rVV10's median error falls to 0.10 eV (85%), which still misses. Real steps have kinks, at which descent can be easier. On flat faces, mostly of metals, r²SCAN+rVV10's barriers have a median error of 26% against 87 measurements, which misses our mark of 20%.", "Against 26 measured adsorption energies of metal atoms, nearly all on metals, r²SCAN+rVV10's median error is 26% (0.53 eV; always guessing the measured median gives 15%), and it binds too strongly in 21. That misses our mark of 10%.", "A harder search from other starts, begun on another potential, was made for 7 random cases of this sort (1 slower one had not ended, and may do worse). It changed none of 27 barriers by over 0.03 eV, and 1 more had a value in only one of the searches. Rearranged structures are only met by chance, and it met one over 0.1 eV below the usual search's lowest in none of those cases.", "In 4 random cases at steps, one more layer with a finer k-mesh and more vacuum changed barriers by a mean of 0.02 eV (4% of their mean size) and at most 0.05 eV, and adsorption energies by a mean of 0.01 eV (1% or less of their mean size) and at most 0.01 eV. It changed one case's Ehrlich–Schwoebel barriers by more, from +0.09 to -0.06 eV by a hop, and from -0.07 to -0.16 by exchange. Wider terraces weren't tried. "], "meanings": "An adsorption energy is from the clean slab and the free atom, and is negative where the atom binds. The terrace's hop runs along the step, between the first and second rows behind the edge's own. A barrier for descending counts from the lowest site at the brink, or from the terrace's if the brink has none. An Ehrlich–Schwoebel barrier is the descent's saddle less that of the terrace's hop. In an exchange the adatom takes the place of an atom of the edge, and pushes it out to the step's foot. Exchange on the terrace and along the foot isn't covered, though on some (100) faces it is the terrace's easier move.", "doubts": ["Some of these results are doubtful; see the notes after them."], "energies_eV": {"barrier for hopping on the terrace": {"r²SCAN+rVV10": 0.293, "PBEsol": 0.264, "RPBE": 0.244}, "barrier for hopping along the step's foot": {"r²SCAN+rVV10": 0.288, "PBEsol": 0.307, "RPBE": 0.246}, "barrier for descending by a hop": {"r²SCAN+rVV10": 0.299, "PBEsol": 0.321, "RPBE": 0.282}, "Ehrlich–Schwoebel barrier, by a hop": {"r²SCAN+rVV10": 0.047, "PBEsol": 0.054, "RPBE": 0.04}, "barrier for descending by exchange": {"r²SCAN+rVV10": 0.674, "PBEsol": 0.755, "RPBE": 0.66}, "Ehrlich–Schwoebel barrier, by exchange": {"r²SCAN+rVV10": 0.423, "PBEsol": 0.488, "RPBE": 0.418}, "energy at the step's foot, from the terrace": {"r²SCAN+rVV10": -0.963, "PBEsol": -0.998, "RPBE": -0.822}, "adsorption energy at the step's foot": {"r²SCAN+rVV10": -5.774, "PBEsol": -5.754, "RPBE": -4.828}}, "agreement_between_methods": ["The barrier for hopping along the step's foot spans 0.061 eV among these 3 methods, or 22% of their mean size.", "The adsorption energy at the step's foot spans 0.946 eV among these 3 methods, or 17% of their mean size.", "Of descent by a hop and descent by exchange, descent by a hop is lower in r²SCAN+rVV10, PBEsol and RPBE.", "They agree on the sign of each energy that more than one of them gives."], "rates_per_second": {"about": "At 25, 100, 250 and 400 °C, for crossing one copy of that saddle from the site that its barrier counts from, by transition-state theory with no tunnelling or recrossing. Every method takes r²SCAN+rVV10's prefactors, which treat the adatom alone, on a held slab, as a quantum harmonic oscillator. The prefactors haven't been checked against measurements, and an error of 0.1 eV in a barrier changes a rate 49-fold at 25 °C and 5.6-fold at 400 °C.", "hopping on the terrace": {"prefactor": "4.9e12, 4.8e12, 4.8e12, 4.8e12 (from vibrations of 5.7, 5.9 and 10.1 THz at the site, and 7.2 and 9.8 THz across the saddle)", "r²SCAN+rVV10": "5.4e7, 5.3e8, 7.2e9, 3.1e10", "PBEsol": "1.7e8, 1.3e9, 1.4e10, 5.0e10", "RPBE": "3.6e8, 2.4e9, 2.1e10, 7.1e10", "fastest_over_slowest": "6.7, 4.6, 3, 2.3"}, "hopping along the step's foot": {"prefactor": "2.5e12, 2.6e12, 2.6e12, 2.6e12 (from vibrations of 3.9, 7.0 and 9.4 THz at the site, and 8.2 and 11.8 THz across the saddle)", "r²SCAN+rVV10": "3.4e7, 3.3e8, 4.4e9, 1.8e10", "PBEsol": "1.6e7, 1.8e8, 2.9e9, 1.3e10", "RPBE": "1.7e8, 1.2e9, 1.1e10, 3.8e10", "fastest_over_slowest": "11, 6.7, 3.9, 2.9"}, "descending by a hop": {"prefactor": "3.8e12, 3.8e12, 3.8e12, 3.8e12 (from vibrations of 4.7, 5.6 and 10.0 THz at the site, and 7.0 and 9.9 THz across the saddle)", "r²SCAN+rVV10": "3.4e7, 3.5e8, 5.0e9, 2.2e10", "PBEsol": "1.4e7, 1.8e8, 3.1e9, 1.5e10", "RPBE": "6.6e7, 6.0e8, 7.3e9, 3.0e10", "fastest_over_slowest": "4.6, 3.4, 2.4, 2"}, "descending by exchange": {"prefactor": "4.9e12, 4.8e12, 4.8e12, 4.8e12 (assumed to be that for hopping on the terrace, so these rates may be tenfold off or more)", "r²SCAN+rVV10": "2.0e1, 3.8e3, 1.5e6, 4.3e7", "PBEsol": "8.4e-1, 3.1e2, 2.5e5, 1.1e7", "RPBE": "3.4e1, 5.9e3, 2.1e6, 5.5e7", "fastest_over_slowest": "40, 19, 8.2, 5.1"}}, "sites_and_saddles_in_r²SCAN+rVV10": {"terrace site": {"nearest_neighbours_A": "2 Ir at 2.43, 1 Ir at 2.44", "distance_beyond_the_edge's_row_A": -3.81, "height_over_the_edge's_row_A": 1.89, "most_displaced_atom_of_the_slab": "Ir, by 0.11 Å", "adatom's_Bader_charge_e": 1.47, "adatom's_Hirshfeld_moment_muB": 0.0, "change_in_the_work_function_eV": -0.38, "atoms_around_the_adatom_A": "Al 0.00 0.00 0.00; Ir -1.43 -0.47 -1.91; Ir 1.43 -0.47 -1.91; Ir 0.00 1.93 -1.49; Ir 0.00 -2.76 -2.36; Ir -2.73 1.87 -1.56; Ir 2.73 1.87 -1.56; Ir 0.00 0.70 -3.94"}, "saddle on the terrace": {"energy_over_the_terrace_site_eV": 0.293, "nearest_neighbours_A": "2 Ir at 2.38", "distance_beyond_the_edge's_row_A": -3.36, "height_over_the_edge's_row_A": 1.99, "most_displaced_atom_of_the_slab": "Ir, by 0.10 Å", "adatom's_Bader_charge_e": 1.34, "adatom's_Hirshfeld_moment_muB": 0.0, "change_in_the_work_function_eV": -0.38, "adatom's_rough_share_of_the_motion_along_the_path": 0.95, "atoms_around_the_adatom_A": "Al 0.00 0.00 0.00; Ir 0.79 1.50 -1.67; Ir -0.65 -0.92 -2.10; Ir -1.96 1.42 -1.69; Ir 2.13 -0.86 -2.09; Ir -0.61 3.69 -1.37; Ir -3.33 -0.86 -2.12; Ir 0.76 -3.18 -2.53; Ir 3.48 1.44 -1.73; Ir 0.75 0.28 -4.12"}, "site at the brink": {"energy_over_the_terrace_site_eV": 0.041, "nearest_neighbours_A": "2 Ir at 2.44, 1 Ir at 2.48", "distance_beyond_the_edge's_row_A": -0.59, "height_over_the_edge's_row_A": 1.93, "most_displaced_atom_of_the_slab": "Ir, by 0.07 Å", "adatom's_Bader_charge_e": 1.38, "adatom's_Hirshfeld_moment_muB": 0.0, "change_in_the_work_function_eV": -0.34, "atoms_around_the_adatom_A": "Al 0.00 0.00 0.00; Ir -1.41 0.95 -1.75; Ir 1.41 0.95 -1.75; Ir 0.00 -1.34 -2.08; Ir -2.73 -1.32 -2.15; Ir 2.73 -1.32 -2.15"}, "saddle of the descent by a hop": {"energy_over_the_terrace_site_eV": 0.34, "nearest_neighbours_A": "2 Ir at 2.38", "distance_beyond_the_edge's_row_A": 1.01, "height_over_the_edge's_row_A": 1.64, "most_displaced_atom_of_the_slab": "Ir, by 0.11 Å", "adatom's_Bader_charge_e": 1.25, "adatom's_Hirshfeld_moment_muB": 0.0, "change_in_the_work_function_eV": -0.31, "adatom's_rough_share_of_the_motion_along_the_path": 0.99, "atoms_around_the_adatom_A": "Al 0.00 0.00 0.00; Ir -1.45 -0.69 -1.75; Ir 1.45 -0.69 -1.75; Ir 0.00 -2.93 -2.15; Ir 0.00 0.60 -3.64; Ir -4.07 -0.71 -1.80; Ir 4.07 -0.71 -1.80; Ir -2.72 -2.95 -2.14; Ir 2.72 -2.95 -2.14"}, "saddle of the descent by exchange": {"energy_over_the_terrace_site_eV": 0.716, "nearest_neighbours_A": "1 Ir at 2.34, 2 Ir at 2.44", "distance_beyond_the_edge's_row_A": -0.9, "height_over_the_edge's_row_A": 1.42, "most_displaced_atom_of_the_slab": "Ir, by 0.93 Å, with its neighbours 1 Al at 2.34, 2 Ir at 2.53, 2 Ir at 2.77 Å", "adatom's_Bader_charge_e": 1.67, "adatom's_Hirshfeld_moment_muB": 0.03, "cell's_moment_muB": 0.77, "change_in_the_work_function_eV": -0.27, "adatom's_rough_share_of_the_motion_along_the_path": 0.34, "atoms_around_the_adatom_A": "Al 0.00 0.00 0.00; Ir 0.00 2.06 -1.12; Ir 1.44 -1.17 -1.58; Ir -1.44 -1.17 -1.58; Ir 2.63 1.18 -1.23; Ir -2.63 1.18 -1.23; Ir 0.00 0.10 -3.53; Ir 0.00 -3.37 -2.00"}, "site at the step's foot": {"energy_over_the_terrace_site_eV": -0.963, "nearest_neighbours_A": "1 Ir at 2.46, 2 Ir at 2.61, 2 Ir at 2.62", "distance_beyond_the_edge's_row_A": 2.29, "height_over_the_edge's_row_A": -0.11, "most_displaced_atom_of_the_slab": "Ir, by 0.13 Å", "adatom's_Bader_charge_e": 1.63, "adatom's_Hirshfeld_moment_muB": 0.0, "change_in_the_work_function_eV": -0.08, "atoms_around_the_adatom_A": "Al 0.00 0.00 0.00; Ir 0.00 -1.01 -2.25; Ir 1.36 1.35 -1.77; Ir -1.36 1.35 -1.77; Ir 1.36 -2.23 -0.26; Ir -1.36 -2.23 -0.26; Ir 2.73 -0.95 -2.14; Ir -2.74 -0.95 -2.14; Ir 0.00 3.65 -1.43"}, "saddle along the step's foot": {"energy_over_the_terrace_site_eV": -0.675, "nearest_neighbours_A": "2 Ir at 2.35, 2 Ir at 2.74", "distance_beyond_the_edge's_row_A": 2.27, "height_over_the_edge's_row_A": -0.06, "most_displaced_atom_of_the_slab": "Ir, by 0.12 Å", "adatom's_Bader_charge_e": 1.69, "adatom's_Hirshfeld_moment_muB": 0.0, "change_in_the_work_function_eV": -0.13, "adatom's_rough_share_of_the_motion_along_the_path": 0.98, "atoms_around_the_adatom_A": "Al 0.00 0.00 0.00; Ir 0.00 -2.34 -0.26; Ir 0.00 1.45 -1.85; Ir 1.37 -0.94 -2.18; Ir -1.37 -0.94 -2.18; Ir 2.73 -2.26 -0.31; Ir -2.73 -2.26 -0.31; Ir 2.73 1.39 -1.89; Ir -2.73 1.39 -1.89; Ir 1.37 3.67 -1.49; Ir -1.37 3.67 -1.49"}}, "clean_surface": {"work_function_eV": {"r²SCAN+rVV10": 5.41, "PBEsol": 5.41, "RPBE": 5.15}}, "free_atom": {"moment_muB": {"r²SCAN+rVV10": 1.0, "PBEsol": 1.0, "RPBE": 1.0}}, "notes_on_the_results": {"doubts": ["For the terrace site, saddle on the terrace, site at the step's foot, saddle along the step's foot and clean slab, the program warned in r²SCAN+rVV10 that it couldn't rule out a lower magnetic state."]}, "run_times": ["r²SCAN+rVV10 relaxation of a bulk metal in the DFT code (1 atoms): 12 s on 8 vCPUs (AMD EPYC).", "r²SCAN+rVV10 relaxation of a clean slab (96 atoms): 2,454 s on 16 vCPUs (AMD EPYC).", "search for sites and paths on the learned potential PET-MAD-S v1.6.0 (97 atoms): 374 s on 8 vCPUs (Intel Xeon).", "r²SCAN+rVV10 single points that steer the search in the DFT code, 5 runs (97 atoms): 150 to 1,217 s each on 16 vCPUs (AMD EPYC, Intel Xeon).", "search for sites and paths on the learned potential PET-OMAD-S v1.0.0, corrected to the DFT points so far, 2 runs (97 atoms): 236 to 424 s each on 8 vCPUs (AMD EPYC).", "r²SCAN+rVV10 points that settle a minimum, and its search for lower states, in the DFT code, 3 runs (97 atoms): 2,946 to 5,221 s each on 16 vCPUs (AMD EPYC).", "r²SCAN+rVV10 points that settle a saddle, and its search for lower states, in the DFT code, 2 runs (97 atoms): 3,701 to 13,123 s each on 16 vCPUs (AMD EPYC, Intel Xeon).", "convergence of a site or saddle in the DFT code, with no result as it ran out of memory, 2 runs: 1,680 to 7,893 s each on 16 vCPUs (AMD EPYC, Intel Xeon).", "r²SCAN+rVV10 points that settle a saddle, and its search for lower states, in the DFT code, 2 runs (97 atoms): 4,808 to 12,723 s each on 32 vCPUs (Intel Xeon).", "r²SCAN+rVV10 single point of a clean slab, with the search for lower states, in the DFT code (96 atoms): 2,422 s on 16 vCPUs (AMD EPYC).", "r²SCAN+rVV10 states of a free atom in the DFT code (1 atoms): 332 s on 8 vCPUs (AMD EPYC).", "r²SCAN+rVV10 single points for the adatom's vibrations in the DFT code, 6 runs (97 atoms): 535 to 2,477 s each on 16 vCPUs (AMD EPYC, Intel Xeon).", "PBEsol relaxation of a bulk metal in the DFT code (1 atoms): 8 s on 8 vCPUs (AMD EPYC).", "PBEsol relaxation of a clean slab, 2 runs (96 atoms): 67 to 348 s each on 16 vCPUs (AMD EPYC).", "PBEsol single point of a clean slab, with the search for lower states, in the DFT code (96 atoms): 370 s on 16 vCPUs (AMD EPYC).", "PBEsol states of a free atom in the DFT code (1 atoms): 65 s on 8 vCPUs (AMD EPYC).", "PBEsol points that settle a minimum, and its search for lower states, in the DFT code, 3 runs (97 atoms): 396 to 549 s each on 16 vCPUs (AMD EPYC).", "PBEsol points that settle a saddle, and its search for lower states, in the DFT code, 4 runs (97 atoms): 475 to 1,576 s each on 16 vCPUs (AMD EPYC, Intel Xeon).", "RPBE relaxation of a bulk metal in the DFT code (1 atoms): 9 s on 8 vCPUs (AMD EPYC).", "RPBE relaxation of a clean slab, 2 runs (96 atoms): 52 to 372 s each on 16 vCPUs (AMD EPYC).", "RPBE single point of a clean slab, with the search for lower states, in the DFT code (96 atoms): 360 s on 16 vCPUs (AMD EPYC).", "RPBE states of a free atom in the DFT code (1 atoms): 41 s on 8 vCPUs (AMD EPYC).", "RPBE points that settle a minimum, and its search for lower states, in the DFT code, 3 runs (97 atoms): 410 to 480 s each on 16 vCPUs (AMD EPYC, Intel Xeon).", "RPBE points that settle a saddle, and its search for lower states, in the DFT code, 4 runs (97 atoms): 436 to 1,307 s each on 16 vCPUs (AMD EPYC, Intel Xeon)."]}